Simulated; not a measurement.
{"formula": "Be2Sn2As3P", "space_group": "C2", "property": "point defect", "of": {"defect": "Sb on Sn's site"}, "method": {"name": "HSE06 supercell at one k-point, with the atoms held where r²SCAN left them after a search in PBEsol, and corrected for its size", "program": "VASP 6.6.1, with our DFT code for the band gap and the permittivities, and pydefect 0.10.1 for the correction"}, "notes": ["Charges from +1 to −1 were calculated, in a supercell of 48 atoms whose images lie 10.4 Å apart. There, at one mean-value k-point, away from Γ, VASP relaxed eleven defect structures with PBEsol, and then, with r²SCAN, the best at each charge that the defect held. A relaxation stops, often at its first step in the second functional, once it is predicted to gain under 4 meV more in the first or 8 meV in the second, and that gain is counted. One that runs out of steps may have up to 50 meV left. The size correction (after Kumagai and Oba) uses a static permittivity of 12.8 to 13.1 by axis.", "Only the nearest neighbours are listed, so longer bonds may be left out."], "caution": "Some of these results are doubtful; see the notes after them.", "values": {"host_band_gap_eV": 1.36, "stable_charges": [1, 0], "transition_levels": [{"charges": "+1/0", "above_valence_band_eV": 1.09, "below_conduction_band_eV": 0.27}]}, "structure": {"cell": {"a": 12.473, "b": 5.562, "c": 5.561, "beta": 116.28}, "sites": [["Be", "4c", 0.1214, 0, 0.3804], ["Sn", "4c", 0.1241, 0.4876, 0.87], ["As", "2a", 0, 0.7955, 0], ["As", "4c", 0.2499, 0.7439, 0.6952], ["P", "2b", 0, 0.1954, 0.5]], "relaxed_in": "r²SCAN", "starting_structure": "a calculated one from the Open Quantum Materials Database"}, "ground_state": {"method": "r²SCAN", "program": "our DFT code", "energy_above_hull_meV_per_atom": 3, "magnetic_order": "none"}, "notes_on_the_results": {"notes": ["VASP then ran HSE06 on three of the defect's structures and on the perfect cell, with the atoms held. Those are the states that were stable in r²SCAN or might become so, and the hybrid hasn't tested any other charge. The valence-band top is the perfect cell's highest level, moved by r²SCAN's step from its k-point to the true top, and the gap of 1.4 eV is HSE06's by our DFT code. These values leave out spin–orbit coupling, which narrows the ground state's gap by 0.09 eV.", "As the Fermi level rises through the gap, the defect's charge goes from +1 to 0. (+1/0) lies 1.09 eV above the valence-band top and 0.27 eV below the conduction-band bottom. No negative state was found to be stable in the gap (though the crossing (0/−1) lies only 0.01 eV inside the conduction band).", "Counting from the valence-band top, the study from r²SCAN's energies, in the same gap, has (+1/0) at 0.96 eV.", "At a charge of +1, it has 1 P at 2.55 Å and 3 As at 2.62 Å, where Sn had 1 P at 2.54 Å and 3 As at 2.61 Å. At a charge of 0, with one unpaired electron and 77% of the atoms' spin on three As, one P and one Sb, it has 1 P at 2.63 Å and 3 As at 2.71 Å, where Sn had 1 P at 2.54 Å and 3 As at 2.61 Å.", "At a charge of −1 the extra electrons spread widely from each of the search's usual starting structures that settled in PBEsol, whose conduction band lies too low. So four distorted starting structures were relaxed again at a k-point where that band lies 0.35 eV higher. The lowest structure that kept those electrons localised gave no such state back at the usual k-point, with its atoms held. A DX centre isn't ruled out.", "The remaining notes are on the crystal's structure and ground state.", "At its size, the gap in r²SCAN is typically 20 to 40% too narrow, by our tests, and can be under half the real one."], "on_the_method": {"known_error": "Twenty donors' levels were 0.13 eV from measured ones on average, but the eight deeper than 0.1 eV were 0.3 off and the worst 1.2."}}, "run_times": {"this_property": ["Our DFT code, r²SCAN single point (8 atoms, 48 k-points): 5 s on 4 vCPUs (AMD EPYC 9R45).", "Our DFT code, HSE06 single point with band energies (8 atoms, 5×5×5 k-mesh, bands at 3 k-points): 2.9 min on 16 vCPUs (AMD EPYC).", "Our DFT code, r²SCAN single point with band energies (8 atoms, 135 k-points, bands at 4 k-points): 10 s on 4 vCPUs (Intel Xeon 6975P-C).", "Our DFT code, r²SCAN DFPT Γ-point phonons, permittivity and Born charges with their ground state (8 atoms, 128 k-points, 432-point k-mesh for the density and further k-points of its own for the field's response): 55 s on 16 vCPUs (AMD EPYC).", "pydefect, finite-size charge corrections, 13 runs: 2 to 3 s each on 4 vCPUs, summing to 31 s.", "Its runs, timed or not, include those on the perfect crystal, and the semilocal search for the defect's structures."]}}